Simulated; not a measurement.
{"formula": "PuFeC2", "space_group": "P4/nmm", "property": "altermagnetism and spin splitting", "method": {"name": "r²SCAN", "program": "dft", "known_error": "Its classing of a given order agreed with a second analysis for all 137 antiferromagnets in our tests, so it is as sure as the calculated order and structure."}, "notes": ["The values leave out spin–orbit coupling.", "The remaining notes are on the crystal's structure and ground state.", "A real form can lie above another if it is made at high pressure or temperature. DFT can also misrank two forms, as r²SCAN puts rutile above anatase, and hcp Co above bcc.", "r²SCAN puts the magnetic metals Cr, Fe and Co too low in energy beside many of their compounds, so one that has been made can seem unstable, most of all where that element is among its competing phases.", "A partly filled 5f shell has several states in r²SCAN, and a calculation can end in one that is up to 0.1 eV per atom above the lowest, with another gap and another ranking of the magnetic orders. In our tests, r²SCAN's volumes for metals with moments on plutonium ran from 6% too small to 10% too large.", "The moments on plutonium are the spins alone, without the orbital moment, which opposes the spin and is usually as large or larger. The real moments on plutonium, and their order, may be quite different, and in many such metals they vanish. With five 5f electrons plutonium's real moment is about 1 μB at most, and with six it is zero, so a larger spin here doesn't mean a larger real moment.", "DFT can miss strong correlation in the 5f bands of plutonium, so the real states at the Fermi level may be quite different.", "r²SCAN can give a metal moments that are too large, or that the real one lacks, and can choose the wrong order."], "caution": "The crystal's structure or ground state is in some doubt; see the notes after the results.", "values": {"is_altermagnet": false, "largest_spin_moment_within_a_sphere_μB": 4.02}, "structure": {"origin_choice": 2, "cell": {"a": 3.53, "c": 7.599}, "sites": [["Pu", "2c", 0.25, 0.25, 0.3325], ["Fe", "2a", 0.75, 0.25, 0], ["C", "2c", 0.25, 0.25, 0.646], ["C", "2c", 0.25, 0.25, 0.8343]], "relaxed_in": "r²SCAN", "starting_structure": "a calculated one from the Materials Project"}, "ground_state": {"method": "r²SCAN", "program": "dft", "energy_above_hull_meV_per_atom": 90, "magnetic_order": "antiferromagnetic"}, "notes_on_the_results": {"notes": ["In the calculated order, spins are opposed in half of the Fe–Fe pairs at 2.50 Å and in 3/4 of the Fe–Pu pairs at 3.08 Å. The real crystal's pattern can be another.", "It isn't an altermagnet, since a translation takes one spin's atoms to the other's, which makes the two spins' bands the same at every k-point. None of the orders that were searched is one.", "The remaining notes are on the crystal's structure and ground state.", "Another structure of this formula, one built by analogy in space group Amm2, lies 20 meV per atom below the crystal.", "In its magnetic order, a distortion strains the crystal by up to 2.0% and shifts atoms by up to 0.04 Å, which is averaged out in the structure that is given."]}}